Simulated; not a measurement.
{"formula": "Fe5NiPt2", "space_group": "Pbam", "property": "Bader charges", "method": {"name": "r²SCAN, with Bader's analysis of the density", "program": "our DFT code", "known_error": "In our tests on over 100 crystals, our DFT code's and VASP's mean charges of an element differed by 0.01 e in the median, and by about 0.3 e at most, in perchlorates, where our DFT code's match a calculation with all the electrons."}, "notes": ["A Bader charge is not an oxidation state: in a salt it's usually smaller, and in an alloy it also counts how the atoms share the space.", "Our own script averages the atoms' charges, and gives any maximum of the density on a bond between two like atoms of a non-metal or metalloid to those atoms.", "Electrons between the atoms, as in an electride, count as an atom's unless the density has a maximum there.", "The values leave out spin–orbit coupling.", "The remaining notes are on the crystal's structure and ground state.", "r²SCAN puts the magnetic metals Cr, Fe and Co too low in energy beside many of their compounds, so one that has been made can seem unstable, most of all where that element is among its competing phases.", "r²SCAN can give a metal moments that are too large, or that the real one lacks, and can choose the wrong order."], "structure": {"cell": {"a": 5.26, "b": 10.616, "c": 3.685}, "sites": [["Fe", "2a", 0, 0, 0], ["Fe", "4g", 0.018, 0.2576, 0], ["Fe", "4h", 0.2449, 0.8812, 0.5], ["Ni", "2c", 0, 0.5, 0], ["Pt", "4h", 0.2432, 0.6267, 0.5]], "relaxed_in": "r²SCAN", "starting_structure": "a calculated one from the Alexandria database"}, "values": {"mean_charges_e": {"Fe": 0.49, "Ni": -0.04, "Pt": -1.2}, "mean_basin_volumes_Å3": {"Fe": 10.8, "Ni": 11.3, "Pt": 18.8}}, "ground_state": {"method": "r²SCAN", "program": "our DFT code", "energy_above_hull_meV_per_atom": 25, "magnetic_order": "ferromagnetic"}, "run_times": {"this_property": ["Our DFT code, r²SCAN single point with Bader charges (16 atoms, 420 k-points, spin-polarised): 2.2 min on 16 vCPUs (Intel Xeon)."]}}